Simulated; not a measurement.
{"step": "MoONCl3* → MoONCl2* + Cl*", "face": "β-Mo₂N(001)", "about": "Part of a network of reactions for the thermal atomic layer deposition of Mo2N on itself. The slab was cut from the crystal at rev-vdW-DF2's lattice (a = 4.244, c = 7.987 Å), and is 10.3 Å thick, with its lowest 67% of atoms held and Mo and N outermost. In rev-vdW-DF2 it had the lowest surface energy of 12 endings with the film's own formula, of 8 low-index faces that aren't polar, each in its smallest cell. In rev-vdW-DF2's tests of this slab with Cl, CO and an adatom, a finer k-mesh than the energies' moved an energy of adsorption by up to 0.03 eV (1.3%), a wider cell (where the site was the same) by 0.01 eV (0.4%), and more held layers by 0.01 eV (0.6%), where the percentages are of those energies' mean size. In rev-vdW-DF2 3.5% of the bulk crystal's phonon modes are imaginary, down to 125i cm⁻¹, so it may distort, though this slab didn't. By that functional's static energies this ending would take up more N wherever the film is stable, so a lone fragment here binds to a face that would probably be partly covered. Vibrations are taken on a rigid slab, so by the reduced mass the stretch of a bond to one of its N, other than H's, can be a quarter or more too low. The film is taken to be this form of the crystal, though it may grow in another, or be amorphous.", "method": "Plane-wave PAW DFT in our DFT code. rev-vdW-DF2 made the structures and vibrations, from starts that learned potentials proposed, and r²SCAN+rVV10, optB88-vdW and RPBE are single points on those structures. optB88-vdW is close kin to rev-vdW-DF2, so their agreement shows little, and RPBE has no dispersion, so it binds large fragments too weakly. A star marks what is adsorbed. Each fragment is alone in its cell on a clean face, where a film that grows is crowded and rough. Energies are electronic, with no zero-point energy unless they say so. The slab is Mo72N36, with its lowest 72 atoms held, in a cell of 1.08 nm² by 25 Å, with a dipole correction. Its k-mesh is 2×2 shifted for structures and 3×3 shifted for energies, which are extrapolated from a Gaussian smearing of 0.2 eV. Each energy had a search for lower electronic states. rev-vdW-DF2's also tested for a magnet, and the other methods have spin only where it found one. Wavenumbers are with the slab held still, so by the reduced mass the stretch of a bond to one of its atoms is too low, by up to about half where that atom is much the lighter. Reactants and products are each at their lowest found, and apart, from runs that aren't among those timed here. Atoms count as bonded within 1.22 times the sum of their covalent radii plus 0.1 Å, and hollows of different stacking aren't told apart.", "search": "The learned potential PET-MAD began 18 scans and 40 guesses with the bonds half made, and refined the lowest, which it also tried at 24 other places. Another learned potential climbed from 32 copies of the lowest tops. DFT tried 3 of the lowest paths, and a lower one may exist. Moves between sites and conformers are taken to be faster than the step. One calculator jumped between all these structures, which is the likely cause of any warning on its trajectory's energy.", "known_errors": ["Against 15 barriers of small molecules on Ru, Rh, Ir and NiAl, derived from measurements (three are those of functionals that match molecular beams, one of them RPBE), the mean absolute error was 0.41 eV (46% of the mean size) in rev-vdW-DF2, 0.50 (55%) in r²SCAN+rVV10, 0.35 (39%) in optB88-vdW and 0.16 (18%) in RPBE. On average rev-vdW-DF2 put the 7 from the gas 0.56 eV (77%) too low, the 5 splittings on the surface 0.29 eV (31%) too low and the 3 recombinations 0.28 eV (22%) too high. In rev-vdW-DF2, 29 differences between them of over 0.2 eV (0.87 on average) were 58% off, and 86% had the right sign. So rev-vdW-DF2 missed our pass mark (0.2 eV and 25%, with differences under 50% off and 85% right in sign). RPBE met it. Trends between faces are barely tested. No measured case had a halogen, a precursor or a large ligand, or was on Mo or a silicide.", "In all 26 whole reactions that were checked against tabulated enthalpies (of metal halides, carbonyls and RuO₄), all four methods put the way from the gaseous precursor to the film too far uphill, by a mean 1.6 to 1.9 eV a molecule (47% to 57% of the mean size). Their spread doesn't show this error, and how it's shared among the steps is unknown.", "A random 162 steps were searched again on PET-MAD alone, about three times as hard and from another seed. In rev-vdW-DF2 its top was over 0.1 eV lower (about 14% of a typical barrier) in 24, and that much higher in 11. Only 10 of the lower ones were converged saddles that lead to the products, and those were at most 0.5 eV lower.", "As a test of the program alone, VASP made r²SCAN+rVV10 single points on the same structures for 1099 steps of smaller fragments without spin. Its barriers differed from our DFT code's by a mean 0.004 eV (0.6% of their mean size), and by at most 0.03."], "outcome": "The top is a saddle that was converged on DFT's forces, with a negative curvature along its mode. DFT relaxations from its two sides gave the structures before and after it. Those could stop at 0.05 eV/Å, so either may be a shelf and no true minimum.", "top_above_the_reactants_eV": {"rev-vdW-DF2": 0.28, "r²SCAN+rVV10": 0.24, "optB88-vdW": 0.26, "RPBE": 0.33, "range": "0.09 eV, 32% of their mean size (0.04 eV without RPBE)"}, "reaction_energy_eV": {"rev-vdW-DF2": -1.4, "r²SCAN+rVV10": -1.61, "optB88-vdW": -1.43, "RPBE": -1.74, "range": "0.34 eV, 22% of their mean size (0.21 eV without RPBE)", "signs": "agree"}, "rates": {"about": "By transition-state theory, at kT/h over the highest in free energy of the top and the two sides, with no tunnelling, diffusion or count of equivalent paths. Where two fragments meet, a constant is per site, and is to be multiplied by both coverages. The adsorbate's atoms vibrate harmonically on a rigid slab, with imaginary modes and those under 50 cm⁻¹ raised to that, which understates the entropy of what is loosely bound.", "°C": [200, 300, 400], "forward": {"rev-vdW-DF2_zero_point_change_to_the_top_eV": -0.01, "rev-vdW-DF2_prefactor_over_the_top_at_300_°C_per_s": "5.1e+12", "log10_rate_constant_per_s": {"rev-vdW-DF2": [9.9, 10.4, 10.7], "r²SCAN+rVV10": [10.2, 10.7, 11.0], "optB88-vdW": [10.0, 10.5, 10.9], "RPBE": [9.3, 9.9, 10.4], "range": [0.9, 0.8, 0.6], "range_without_RPBE": [0.3, 0.3, 0.3]}}, "backward": {"rev-vdW-DF2_zero_point_change_to_the_top_eV": 0.0, "rev-vdW-DF2_prefactor_over_the_top_at_300_°C_per_s": "3.5e+12", "log10_rate_constant_per_s": {"rev-vdW-DF2": [-5.3, -2.1, 0.0], "r²SCAN+rVV10": [-7.2, -3.7, -1.3], "optB88-vdW": [-5.5, -2.3, -0.1], "RPBE": [-9.5, -5.6, -2.9], "range": [4.2, 3.5, 2.9], "range_without_RPBE": [1.9, 1.6, 1.3]}}}, "in_rev-vdW-DF2": {"apart": {"MoONCl3*": "Mo to 4 Mo; Cl to 1 Mo (×3); N to 5 Mo; O to 1 Mo", "MoONCl2*": "Mo to 4 Mo; Cl to 1 Mo (×2); N to 1 Mo; O to 1 Mo", "Cl*": "Cl to 2 Mo"}, "along_the_path": {"before": {"eV_against_the_top_on_the_structures_mesh": -0.23, "parting_Mo1–Cl3_Å": 2.43, "bonded": "Mo to 4 Mo; Cl to 1 Mo (×3); N to 4 Mo; O to 1 Mo"}, "top": {"eV_against_the_top_on_the_structures_mesh": 0.0, "parting_Mo1–Cl3_Å": 2.96, "bonded": "Mo to 4 Mo; Cl to 1 Mo (×2); Cl to 2 Mo; N to 4 Mo; O to 1 Mo"}, "after": {"eV_against_the_top_on_the_structures_mesh": -0.3, "parting_Mo1–Cl3_Å": 3.91, "bonded": "Mo to 4 Mo; Cl to 1 Mo (×2); Cl to 2 Mo; N to 5 Mo; O to 1 Mo"}}, "at_the_top": {"bonds_to_the_slab_Å": {"Mo1–Mo(s)": [2.67, 2.69, 2.97, 3.29], "Cl2–Mo(s)": [2.48], "Cl3–Mo(s)": [2.47, 2.77], "Cl4–Mo(s)": [2.5], "N5–Mo(s)": [2.01, 2.07, 2.15, 2.16], "O6–Mo(s)": [2.0]}, "own_bonds_Å": {"Mo1–Cl2": 2.6, "Mo1–Cl3": 2.96, "Mo1–Cl4": 2.49, "Mo1–N5": 1.99, "Mo1–O6": 1.84}, "bader_charge_e": -2.54, "bader_charges_e": {"Mo1": 1.43, "Cl2": -0.59, "Cl3": -0.59, "Cl4": -0.55, "N5": -1.3, "O6": -0.94}, "work_function_eV": {"clean": 4.15, "with_it": 4.74}, "d_band_centre_of_the_bonded_atoms_when_clean_eV": -0.33, "largest_move_of_a_slab_atom_Å": 0.46, "wavenumbers_cm-1": "124i 64 92 107 119 139 162 191 194 239 246 255 268 400 464 618 637 693", "structure_Å": "Mo1 0.00 0.00 1.66; Cl2 -1.73 1.81 2.37; Cl3 2.32 1.82 1.89; Cl4 -1.87 -1.51 2.32; N5 -0.71 0.37 -0.16; O6 1.25 -1.34 1.82; Mo(s) -1.81 -1.48 -0.18; Mo(s) 1.14 1.48 -0.25; Mo(s) -2.16 1.77 -0.07; Mo(s) 1.11 -1.63 -0.16; Mo(s) 4.07 1.54 -0.25; Mo(s) -0.31 -0.15 -2.13"}}, "run_times": ["a search for a fragment's poses with the learned potential PET-MAD (114 atoms): 1,517 s on 16 vCPUs (Intel Xeon).", "a search for a step's saddles with the learned potential PET-MAD (114 atoms): 1,087 s on 16 vCPUs (Intel Xeon).", "rev-vdW-DF2 search for a saddle and its ends in our DFT code, with the learned potential PET-MAD choosing the steps, 2 runs (114 atoms): 321 to 6,377 s each on 16 vCPUs (Intel Xeon).", "rev-vdW-DF2 relaxation of a slab in our DFT code (108 atoms): 56 s on 16 vCPUs (AMD EPYC).", "rev-vdW-DF2 single point on a slab in our DFT code, with a search for lower electronic states, 3 runs (108 to 114 atoms): 35 to 473 s each on 16 vCPUs (AMD EPYC, Intel Xeon).", "r²SCAN+rVV10 single point on a slab in our DFT code, with a search for lower electronic states, 2 runs (108 to 114 atoms): 241 to 332 s each on 16 vCPUs (AMD EPYC, Intel Xeon).", "optB88-vdW single point on a slab in our DFT code, with a search for lower electronic states, 2 runs (108 to 114 atoms): 118 to 247 s each on 16 vCPUs (Intel Xeon).", "RPBE single point on a slab in our DFT code, with a search for lower electronic states, 2 runs (108 to 114 atoms): 82 to 180 s each on 16 vCPUs (AMD EPYC, Intel Xeon).", "searches for saddles and their ends with a learned potential, and not DFT (114 atoms): 29 s on one shared H100.", "rev-vdW-DF2 force constants of an adsorbate by finite differences in our DFT code (114 atoms): 653 s on 16 vCPUs (AMD EPYC)."]}